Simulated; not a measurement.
{"step": "CH2CHCH* → C2H2* + CH2*", "face": "NiSi₂(111)", "about": "Part of a network of reactions for the thermal atomic layer deposition of NiSi2 on itself. The slab was cut from the crystal at rev-vdW-DF2's lattice (a = 5.437 Å), and is 10.9 Å thick, with its lowest 50% of atoms held and Si outermost. In rev-vdW-DF2 it had the lowest surface energy of 18 endings of 9 low-index faces that aren't polar, each in its smallest cell, at chemical potentials midway between those of the film's equilibria with its two neighbouring solids. In rev-vdW-DF2's tests of this slab with Cl, CO and an adatom, a finer k-mesh than the energies' moved an energy of adsorption by up to 0.02 eV (2.5%), a wider cell (where the site was the same) by 0.009 eV (1.1%), and more held layers by 0.01 eV (1.2%), where the percentages are of those energies' mean size.", "method": "Plane-wave PAW DFT in our DFT code. rev-vdW-DF2 made the structures and vibrations, from starts that learned potentials proposed, and r²SCAN+rVV10, optB88-vdW and RPBE are single points on those structures. optB88-vdW is close kin to rev-vdW-DF2, so their agreement shows little, and RPBE has no dispersion, so it binds large fragments too weakly. A star marks what is adsorbed. Each fragment is alone in its cell on a clean face, where a film that grows is crowded and rough. Energies are electronic, with no zero-point energy unless they say so. The slab is Ni36Si72, with its lowest 54 atoms held, in a cell of 1.15 nm² by 27.5 Å, with a dipole correction. Its k-mesh is 2×2 shifted for structures and 3×3 shifted for energies, which are extrapolated from a Gaussian smearing of 0.2 eV. Each energy had a search for lower electronic states. rev-vdW-DF2's also tested for a magnet, and the other methods have spin only where it found one. Wavenumbers are with the slab held still, so by the reduced mass the stretch of a bond to one of its atoms is too low, by up to about half where that atom is much the lighter. Reactants and products are each at their lowest found, and apart, from runs that aren't among those timed here. Atoms count as bonded within 1.22 times the sum of their covalent radii plus 0.1 Å, and hollows of different stacking aren't told apart.", "search": "The learned potential PET-MAD began 18 scans and 40 guesses with the bonds half made, and refined the lowest, which it also tried at 24 other places. Another learned potential climbed from 32 copies of the lowest tops. DFT tried 2 of the lowest paths, and a lower one may exist. Moves between sites and conformers are taken to be faster than the step. One calculator jumped between all these structures, which is the likely cause of any warning on its trajectory's energy.", "known_errors": ["Against 15 barriers of small molecules on Ru, Rh, Ir and NiAl, derived from measurements (three are those of functionals that match molecular beams, one of them RPBE), the mean absolute error was 0.41 eV (46% of the mean size) in rev-vdW-DF2, 0.50 (55%) in r²SCAN+rVV10, 0.35 (39%) in optB88-vdW and 0.16 (18%) in RPBE. On average rev-vdW-DF2 put the 7 from the gas 0.56 eV (77%) too low, the 5 splittings on the surface 0.29 eV (31%) too low and the 3 recombinations 0.28 eV (22%) too high. In rev-vdW-DF2, 29 differences between them of over 0.2 eV (0.87 on average) were 58% off, and 86% had the right sign. So rev-vdW-DF2 missed our pass mark (0.2 eV and 25%, with differences under 50% off and 85% right in sign). RPBE met it. Trends between faces are barely tested. No measured case had a halogen, a precursor or a large ligand, or was on Mo or a silicide.", "A random 162 steps were searched again on PET-MAD alone, about three times as hard and from another seed. In rev-vdW-DF2 its top was over 0.1 eV lower (about 14% of a typical barrier) in 24, and that much higher in 11. Only 10 of the lower ones were converged saddles that lead to the products, and those were at most 0.5 eV lower.", "As a test of the program alone, VASP made r²SCAN+rVV10 single points on the same structures for 1099 steps of smaller fragments without spin. Its barriers differed from our DFT code's by a mean 0.004 eV (0.6% of their mean size), and by at most 0.03."], "outcome": "The top is a saddle that was converged on DFT's forces, with a negative curvature along its mode. DFT relaxations from its two sides gave the structures before and after it. Those could stop at 0.05 eV/Å, so either may be a shelf and no true minimum.", "top_above_the_reactants_eV": {"rev-vdW-DF2": 1.98, "r²SCAN+rVV10": 2.15, "optB88-vdW": 1.96, "RPBE": 2.13, "range": "0.19 eV, 9% of their mean size (0.19 eV without RPBE)"}, "reaction_energy_eV": {"rev-vdW-DF2": 0.93, "r²SCAN+rVV10": 0.99, "optB88-vdW": 0.99, "RPBE": 1.16, "range": "0.23 eV, 23% of their mean size (0.06 eV without RPBE)", "signs": "agree"}, "rates": {"about": "By transition-state theory, at kT/h over the highest in free energy of the top and the two sides, with no tunnelling, diffusion or count of equivalent paths. Where two fragments meet, a constant is per site, and is to be multiplied by both coverages. The adsorbate's atoms vibrate harmonically on a rigid slab, with imaginary modes and those under 50 cm⁻¹ raised to that, which understates the entropy of what is loosely bound.", "°C": [200, 300, 400], "forward": {"rev-vdW-DF2_zero_point_change_to_the_top_eV": -0.12, "rev-vdW-DF2_prefactor_over_the_top_at_300_°C_per_s": "5.9e+12", "log10_rate_constant_per_s": {"rev-vdW-DF2": [-7.1, -3.6, -1.1], "r²SCAN+rVV10": [-8.9, -5.0, -2.3], "optB88-vdW": [-6.9, -3.4, -0.9], "RPBE": [-8.7, -4.9, -2.2], "range": [2.0, 1.6, 1.4], "range_without_RPBE": [2.0, 1.6, 1.4]}}, "backward": {"rev-vdW-DF2_zero_point_change_to_the_top_eV": -0.06, "rev-vdW-DF2_prefactor_over_the_top_at_300_°C_per_s": "1.7e+13", "log10_rate_constant_per_s": {"rev-vdW-DF2": [2.7, 4.6, 5.9], "r²SCAN+rVV10": [1.5, 3.6, 5.1], "optB88-vdW": [3.5, 5.2, 6.5], "RPBE": [3.5, 5.3, 6.5], "range": [2.0, 1.7, 1.4], "range_without_RPBE": [2.0, 1.6, 1.4]}}}, "in_rev-vdW-DF2": {"apart": {"CH2CHCH*": "C to 1 Si (×2)", "CH2*": "C to 1 Ni and 1 Si", "C2H2*": "C to 1 Ni and 1 Si (×2)"}, "along_the_path": {"before": {"eV_against_the_top_on_the_structures_mesh": -1.98, "parting_C3–C5_Å": 1.51, "bonded": "C to 1 Si (×2)"}, "top": {"eV_against_the_top_on_the_structures_mesh": 0.0, "parting_C3–C5_Å": 2.38, "bonded": "C to 1 Si (×3)"}, "after": {"eV_against_the_top_on_the_structures_mesh": -0.71, "parting_C3–C5_Å": 2.99, "bonded": "C to 1 Si (×2); C to 1 Ni and 1 Si"}}, "at_the_top": {"bonds_to_the_slab_Å": {"C1–Si(s)": [1.87], "C3–Si(s)": [1.95], "C5–Si(s)": [1.82]}, "own_bonds_Å": {"C1–H2": 1.1, "C1–C3": 1.4, "C3–H4": 1.1, "C5–H6": 1.09, "C5–H7": 1.1}, "bader_charge_e": -2.04, "bader_charges_e": {"C1": -0.74, "H2": 0.04, "C3": -0.63, "H4": 0.04, "C5": -0.84, "H6": 0.05, "H7": 0.05}, "work_function_eV": {"clean": 4.74, "with_it": 4.44}, "largest_move_of_a_slab_atom_Å": 0.35, "wavenumbers_cm-1": "339i 126 149 290 327 441 470 557 603 631 704 754 900 1064 1218 1265 1312 2965 3008 3011 3110", "structure_Å": "C1 0.00 0.00 1.58; H2 -0.01 0.57 2.51; C3 -0.35 -1.35 1.62; H4 -0.65 -1.75 2.60; C5 1.82 -2.32 1.64; H6 2.15 -1.53 2.32; H7 1.48 -3.23 2.13; Si(s) 0.60 0.81 0.00; Si(s) -1.11 -2.27 0.08; Si(s) 2.57 -2.46 -0.02"}}, "run_times": ["a search for a fragment's poses with the learned potential PET-MAD (115 atoms): 805 s on 16 vCPUs (Intel Xeon).", "a search for a step's saddles with the learned potential PET-MAD (115 atoms): 2,395 s on 16 vCPUs (AMD EPYC).", "rev-vdW-DF2 search for a saddle and its ends in our DFT code, with the learned potential PET-MAD choosing the steps (115 atoms): 703 s on 16 vCPUs (AMD EPYC).", "rev-vdW-DF2 relaxation of a slab in our DFT code (108 atoms): 33 s on 16 vCPUs (AMD EPYC).", "rev-vdW-DF2 single point on a slab in our DFT code, with a search for lower electronic states, 3 runs (108 to 115 atoms): 26 to 351 s each on 16 vCPUs (AMD EPYC).", "r²SCAN+rVV10 single point on a slab in our DFT code, with a search for lower electronic states, 2 runs (108 to 115 atoms): 128 to 227 s each on 16 vCPUs (AMD EPYC).", "optB88-vdW single point on a slab in our DFT code, with a search for lower electronic states, 2 runs (108 to 115 atoms): 47 to 85 s each on 16 vCPUs (AMD EPYC).", "RPBE single point on a slab in our DFT code, with a search for lower electronic states, 2 runs (108 to 115 atoms): 45 to 57 s each on 16 vCPUs (AMD EPYC).", "searches for saddles and their ends with a learned potential, and not DFT (115 atoms): 25 s on one shared H100.", "rev-vdW-DF2 force constants of an adsorbate by finite differences in our DFT code, 2 runs (115 atoms): 306 to 523 s each on 16 vCPUs (AMD EPYC)."]}